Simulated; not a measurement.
{"formula": "LiCdNbO4", "space_group": "Cmcm", "property": "refractive index and optical absorption", "method": {"name": "r²SCAN by independent particles, moved to HSE06's gap, without excitons, local fields, phonons or spin–orbit coupling", "program": "dft", "known_error": "In our tests on 54 crystals with direct gaps over 1.2 eV, it missed the refractive index measured below the gap by 3% on average, while Abbe numbers were about a quarter too high, and absorption near the edge was often only half the measured."}, "notes": ["The onsets share the error of HSE06's gap. In our tests on 35 oxides of early transition metals to which it gave over 4 eV, HSE06's gap was always wider than the measured one, mostly an edge of absorption, by 1.0 eV on average.", "The remaining notes are on the crystal's structure and ground state.", "In a wide-gap oxide of Ti, V, Nb, Ta, Mo or W, the gap in r²SCAN is typically 0 to 15% below the measured edge of absorption, by our tests."], "values": {"refractive_index_at_long_wavelengths": 1.93, "electronic_permittivity": 3.72, "refractive_index_at_589_nm": 1.97, "refractive_index_at_589_nm_by_polarisation": {"along a": 1.93, "along b": 1.99, "along c": 1.97}, "birefringence_at_long_wavelengths": 0.057, "birefringence_at_589_nm": 0.059, "abbe_number": 37, "onset_of_direct_absorption_at_1_per_μm_eV": 5.47, "onset_above_band_gap_eV": 0.43, "onset_of_direct_absorption_at_10_per_μm_eV": 6.29, "direct_absorption_at_589_nm_per_μm": 0, "efficiency_of_an_ideal_solar_cell_0.5_μm_thick_by_direct_absorption_percent": 0.0}, "structure": {"cell": {"a": 6.154, "b": 9.178, "c": 6.535}, "sites": [["Li", "4c", 0, 0.3378, 0.25], ["Cd", "4a", 0, 0, 0], ["Nb", "4c", 0, 0.6434, 0.25], ["O", "8f", 0, 0.2468, 0.5151], ["O", "8g", 0.2311, 0.5104, 0.25]], "relaxed_in": "r²SCAN", "starting_structure": "a calculated one from the Alexandria database"}, "ground_state": {"method": "r²SCAN", "program": "dft", "energy_above_hull_meV_per_atom": 59, "magnetic_order": "none"}, "notes_on_the_results": {"notes": ["Every transition is moved up by 1.02 eV, which makes the least direct gap 5.38 eV, as in HSE06. The band gap in HSE06 is 5.04 eV, and without phonons nothing is absorbed between the two.", "The transition across r²SCAN's least direct gap, at Γ, is weak: its Kane energy 2|p|²/m is 0.31 eV, as a mean over polarisations (0.94 along a, 0.00 along b and 0.00 along c). The first transition at that point whose mean Kane energy is 1 eV or more lies 0.86 eV higher.", "Some polarisation reaches 1 per μm at 5.41 eV, and at 5.73 eV all of them do, a spread of 0.32 eV. By axis, it is first reached at 5.41 eV along a, 5.73 eV along b and 5.47 eV along c.", "Up to 12 eV, the mean ε₂, smoothed by 0.1 eV, has peaks of 5.3 at 7.4 eV and 6.8 at 9.3 eV."]}, "run_times": {"this_property": ["HSE06 single point with band energies (14 atoms, 36 k-points, bands at 3 k-points): 16 s on 16 vCPUs (Intel Xeon).", "r²SCAN single point with independent-particle optics (14 atoms, 90 k-points, 111 bands, k·p interpolation between the k-points): 80 s on 4 vCPUs (Intel Xeon).", "r²SCAN single point with independent-particle optics (14 atoms, 90 k-points, 1 k-point for the optics, 35 empty bands): 24 s on 4 vCPUs (Intel Xeon).", "Together these used 11 vCPU-minutes."]}}